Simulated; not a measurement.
{"formula": "Ba3PtO6", "space_group": "C2/m", "property": "magnetic ground state among collinear orders", "method": {"name": "r²SCAN", "program": "dft", "known_error": "On oxides and halides that come out as metals without a U in our tests, it told rightly whether a magnet has a net moment or is an antiferromagnet in 25 of 44, and gave moments to 32 of 38 that have no magnetic order. Its competing phases and elements may have used any of our builds. Put on one zero, their energies agreed within 0.13 meV per atom in nine of ten, but about one magnetic run in fifty ended in another state."}, "notes": ["The moments are spins alone, and a site's is that within a sphere whose radius is about 0.4 of its atom's shortest bond.", "A label such as O1 counts that element's sites, in the structure's order.", "The values with spin–orbit coupling rest on a further run, with no atom moved and the spins started along c. All the others leave it out.", "The ground state's two gaps alone don't show whether spin–orbit coupling has inverted the bands.", "Without a U, r²SCAN can turn an insulating oxide or halide with moments into a metal.", "The magnetic orders were compared without spin–orbit coupling, which is strong on Pt, and can change which is lowest.", "r²SCAN can give a metal moments that are too large, or that the real one lacks, and can choose the wrong order."], "caution": "Some of these results are doubtful; see the notes after them.", "values": {"magnetic_order": "ferromagnetic", "kind_of_order_is_decided_in_this_method": true, "net_moment_μB_per_formula_unit": 2.0, "magnetisation_T": 0.14, "site_moments_μB": {"Pt": 0.63, "O1": 0.22, "O2": 0.14}, "spin_polarisation_at_fermi_level_percent": -100, "whole_band_gap_of_the_insulating_spin_eV": 3.35, "with_spin_orbit": {"sizes_of_spin_moments_μB": {"Pt": 0.52, "O": 0.13}, "net_spin_moment_μB_per_formula_unit": 1.62}, "without_it_on_the_same_k_points": {"sizes_of_spin_moments_μB": {"Pt": 0.63, "O": 0.17}, "net_spin_moment_μB_per_formula_unit": 2.0}, "list_of_orders": [{"order": "parallel spins", "energy_meV_per_magnetic_atom": 0}, {"order": "spins opposed in none of the Pt–Pt pairs at 6.05 Å, none at 6.07 Å and half at 6.35 Å", "energy_meV_per_magnetic_atom": 14.2}, {"order": "spins opposed in half of the Pt–Pt pairs at 6.05 Å, none at 6.07 Å and 1/3 at 6.35 Å", "energy_meV_per_magnetic_atom": 26}, {"order": "spins opposed in none of the Pt–Pt pairs at 6.05 Å, none at 6.07 Å and all at 6.35 Å", "energy_meV_per_magnetic_atom": 32}, {"order": "spins opposed in all of the Pt–Pt pairs at 6.05 Å, none at 6.07 Å and 1/3 at 6.35 Å", "energy_meV_per_magnetic_atom": 39}]}, "structure": {"cell": {"a": 10.468, "b": 6.074, "c": 6.35, "beta": 123.38}, "sites": [["Ba", "2a", 0, 0, 0], ["Ba", "4i", 0.2395, 0, 0.7247], ["Pt", "2d", 0, 0.5, 0.5], ["O", "4i", 0.2915, 0, 0.2058], ["O", "8j", 0.0535, 0.2724, 0.3421]], "relaxed_in": "r²SCAN", "starting_structure": "a calculated one from the Alexandria database"}, "ground_state": {"method": "r²SCAN", "program": "dft", "energy_above_hull_meV_per_atom": 61}, "notes_on_the_results": {"notes": ["By their coarse meshes of k-points, the list's energies can be several meV off.", "The polarisation is averaged over about 0.1 eV, and is negative since it favours the minority spin.", "In a separate calculation of its elastic constants at 0 K, a strain lowered the structure's energy, so it came out mechanically unstable. These values are for it undistorted.", "The crystal's relaxation began in space group P2_1/c with 20 atoms in the primitive cell, and ended within 0.03 Å of the higher symmetry of space group C2/m.", "This is the lowest state found from ten collinear starts. The list's distances and energies, per Pt, are from rougher runs with fewer k-points, on the structure relaxed from parallel spins. With the two compared states relaxed and with the full k-points, the best other state of short period (spins opposed in none of the pairs at 6.05 Å, none at 6.07 Å and all at 6.35 Å) lies 31 meV per Pt higher. An order that turns over less often, as with two layers up and two down, or unevenly, as with one spin in four, lies closer to parallel spins, at +14.0 meV per Pt with the full k-points, but isn't counted as the best other state. At least one more order whose period is longer than the shortest in its direction lies closer too, and isn't counted either. The list leaves out further states, from +33 up.", "It is a half-metal, with its gap in the majority spin.", "By the formula's charges, its Pt has four 5d electrons, and in an octahedron spin–orbit coupling usually leaves such an ion with no moment (J = 0). So the real crystal may well have no moments on Pt, and no order of them. In our tests K₂OsBr₆ and Ba₂YIrO₆ kept their moments even with the coupling, though both are really non-magnetic (Warzanowski et al., doi:10.1103/PhysRevB.108.125120, 2023; and Hammerath et al., arXiv:1707.06027, 2017)."]}}